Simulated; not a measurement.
{"material": "amorphous As₄₂Se₅₈", "family": "selector and phase-change alloys", "design": {"base": "As", "second": "Se", "second_percent": 58, "third": null, "third_percent": 0, "fourth": null, "fourth_percent": 0}, "nominal_atomic_percent": {"As": 42.0, "Se": 58.0}, "method": "One cell of this glass, which learned potentials quenched from the melt and DFT then relaxed. One cell's values scatter about the glass's. The melts were cooled under a load, which was chosen to bring six trial glasses near their measured densities. So fast a quench leaves more disorder than a real glass has, and the composition may really crystallise or unmix. VASP then calculated the cells in r²SCAN+rVV10 at one k-point, without spin. A cell counts as relaxed if no force is over 0.15 eV/Å. A learned potential proposes how the ions follow a strain or a field, and directions in which it slides are pinned. That can leave one cell's modulus a fifth too high. The moduli are Voigt's averages, an upper bound. Neighbours are counted within 0.4 Å of the sum of their covalent radii but not across four-membered rings, and their means are over the atoms. The mean bond length averages each kind of bond's median. The formation energy is from the elements' crystals and molecules, whose runs had their own cutoff and k-meshes, with no correction. The electrons' responses are plain r²SCAN's. The spectrum is of independent electrons on a finer mesh, with the empty bands raised by HSE06's shift. Tauc's line is fitted where α is 100,000 to 400,000 per cm. The index is at 1550 nm, from that spectrum alone. The index leaves out the defects' absorption, below the Tauc gap or under 0.25 eV in r²SCAN. A nearly gapless cell's index can be a fifth from the others'.", "check_against_measurements": {"summary": "Against measurements on chalcogenide films and glasses, this method's mean error, and its root-mean-square error in a change, were: density 3% low and 4% (32 cases, and 1 with no value); Young's modulus 14% low and 20% (32 cases); index 7% high and 11% (18 cases); dielectric constant κ 4% high and 24% (8 cases, and 2 with no value); Tauc gap 22% low and 29% (27 cases). Over amorphous materials of all sorts, they were 1% high and 2% for 50 bond lengths, and 1% high and 13% for 53 coordination numbers. Between like materials the Tauc gap did no better than predicting no change. There were too few cases to judge dielectric constant κ. No formation energy or thermal conductivity was compared.", "properties": {"density": {"bar": "met", "least_change_taken_as_resolved": "10%"}, "Young's modulus": {"bar": "missed, with an error in a change of 20%, against a bar of 13% and 44% for predicting no change", "least_change_taken_as_resolved": "22%"}, "refractive index": {"bar": "missed, with an error in a change of 11%, against a bar of 3.5% and 22% for predicting no change", "least_change_taken_as_resolved": "13%"}, "mean bond length": {"bar": "missed, with an error in a change of 2.7% among films, against a bar of 2% and 22% for predicting no change", "least_change_taken_as_resolved": "4%"}, "mean coordination number": {"bar": "missed, with an error in a change of 13% (15% among films), against a bar of 10% and 69% for predicting no change", "least_change_taken_as_resolved": "17%"}}, "failed": {"Tauc gap, between like materials": "an error in a change of 29%, against a bar of 9% and 24% for predicting no change"}}, "atoms_in_the_cell": {"As": 42, "Se": 58}, "density_g_per_cm3": 4.405, "youngs_modulus_gpa": 14.541, "mean_coordination": 2.42, "mean_bond_length_angstrom": 2.431, "formation_energy_ev_per_atom": -0.041, "refractive_index": 2.83, "tauc_gap_ev": 1.621, "bulk_modulus_gpa": 12.265, "shear_modulus_gpa": 5.583, "hse06_gap_between_levels_at_gamma_ev": 1.727, "failures": ["It gave no response to a field. The electrons didn't reach self-consistency."], "structure_from_the_learned_potential": {"cubic_cell_side_angstrom": 14.3, "positions_angstrom": {"As": [[5.2, 8.173, 13.114], [2.841, 9.564, 6.905], [13.785, 2.296, 13.661], [3.629, 4.761, 7.672], [11.755, 5.918, 5.822], [4.448, 3.664, 13.778], [10.13, 9.813, 7.476], [12.72, 13.363, 10.021], [7.743, 0.979, 0.783], [3.46, 7.695, 9.871], [10.127, 0.359, 0.215], [4.35, 11.973, 13.258], [5.437, 2.904, 10.424], [9.772, 3.264, 7.112], [2.801, 1.025, 4.898], [1.115, 6.713, 13.887], [2.173, 6.36, 2.832], [7.707, 4.82, 0.946], [1.412, 6.299, 9.474], [12.973, 7.495, 11.659], [0.232, 7.413, 4.08], [7.478, 7.409, 12.413], [13.761, 9.875, 9.358], [0.796, 12.22, 0.89], [4.314, 9.297, 3.748], [2.339, 1.171, 1.553], [5.266, 2.982, 3.591], [12.334, 13.854, 2.699], [1.288, 13.956, 7.699], [7.639, 10.852, 11.035], [13.206, 6.52, 0.929], [11.513, 11.172, 0.35], [10.77, 7.901, 4.751], [12.708, 2.887, 10.56], [10.166, 3.558, 13.041], [13.237, 1.509, 7.491], [6.464, 2.83, 6.95], [5.072, 13.844, 10.596], [12.089, 9.657, 5.949], [8.411, 12.869, 8.259], [7.058, 8.301, 1.578], [7.276, 11.719, 1.179]], "Se": [[11.254, 11.719, 2.694], [9.064, 7.895, 6.456], [4.943, 10.129, 5.873], [2.533, 4.196, 9.78], [9.173, 11.655, 6.297], [3.971, 6.498, 11.886], [4.817, 11.363, 1.201], [11.868, 9.469, 10.823], [7.659, 13.66, 2.587], [0.614, 8.634, 12.563], [3.627, 1.477, 11.111], [11.668, 13.977, 5.024], [13.281, 8.468, 2.316], [9.726, 12.452, 13.633], [13.358, 8.323, 7.549], [2.278, 1.787, 7.14], [4.972, 6.624, 8.358], [0.151, 3.893, 11.945], [0.96, 3.128, 1.061], [1.497, 11.075, 5.609], [6.235, 13.371, 12.736], [8.318, 6.481, 2.615], [11.626, 7.386, 13.653], [9.876, 4.613, 5.092], [2.828, 3.274, 4.031], [1.646, 6.036, 7.107], [2.981, 11.015, 8.817], [1.843, 14.034, 13.974], [6.248, 4.49, 5.221], [3.534, 13.128, 7.953], [12.238, 1.958, 5.357], [11.927, 3.458, 0.396], [13.409, 5.243, 4.185], [8.029, 8.52, 10.389], [8.383, 1.568, 6.129], [6.788, 0.997, 9.758], [6.514, 3.341, 12.584], [11.332, 0.535, 8.651], [7.901, 4.235, 8.343], [10.949, 4.481, 10.957], [5.313, 5.191, 1.185], [0.345, 13.214, 3.048], [3.876, 6.988, 4.379], [13.122, 12.803, 13.943], [6.564, 11.447, 8.967], [8.449, 8.951, 14.009], [13.249, 3.746, 8.376], [8.293, 2.844, 2.309], [10.138, 1.273, 12.292], [12.942, 11.813, 8.192], [0.64, 0.116, 10.005], [5.212, 0.846, 4.847], [4.903, 10.069, 11.718], [4.555, 1.586, 0.695], [2.474, 7.988, 1.101], [7.847, 10.138, 2.957], [9.668, 12.1, 10.13], [1.998, 10.1, 3.53]]}}, "structure_relaxed_by_dft": {"cubic_cell_side_angstrom": 14.281, "positions_angstrom": {"As": [[5.186, 8.1, 13.087], [2.744, 9.648, 6.84], [13.892, 2.343, 13.491], [3.648, 4.82, 7.53], [11.755, 5.957, 5.874], [4.472, 3.64, 13.815], [10.071, 9.796, 7.505], [12.712, 13.39, 10.031], [7.875, 0.96, 0.743], [3.545, 7.739, 9.742], [10.226, 0.302, 0.097], [4.433, 12.007, 13.211], [5.404, 2.937, 10.425], [9.642, 3.325, 7.25], [2.905, 0.999, 4.971], [1.04, 6.652, 13.928], [2.175, 6.291, 2.878], [7.765, 4.718, 0.955], [1.444, 6.37, 9.375], [12.841, 7.473, 11.717], [0.235, 7.342, 4.162], [7.492, 7.391, 12.37], [13.717, 9.898, 9.412], [0.723, 12.219, 0.979], [4.28, 9.314, 3.733], [2.36, 1.11, 1.514], [5.372, 2.892, 3.462], [12.213, 13.775, 2.748], [1.371, 13.962, 7.745], [7.625, 10.825, 11.003], [13.1, 6.441, 1.028], [11.465, 11.075, 0.383], [10.742, 7.923, 4.759], [12.741, 2.947, 10.497], [10.175, 3.484, 12.954], [13.185, 1.513, 7.353], [6.343, 2.803, 6.857], [5.083, 13.87, 10.745], [12.038, 9.718, 5.971], [8.386, 12.884, 8.241], [7.09, 8.22, 1.56], [7.221, 11.673, 1.17]], "Se": [[11.336, 11.542, 2.758], [9.067, 7.829, 6.512], [4.925, 10.13, 5.838], [2.577, 4.262, 9.654], [9.141, 11.643, 6.283], [3.954, 6.491, 11.767], [4.723, 11.341, 1.172], [11.788, 9.481, 10.851], [7.698, 13.636, 2.541], [0.499, 8.578, 12.634], [3.635, 1.517, 11.25], [11.514, 13.92, 5.05], [13.281, 8.429, 2.38], [9.674, 12.359, 13.622], [13.408, 8.409, 7.533], [2.442, 1.793, 7.214], [5.027, 6.696, 8.212], [0.144, 4.087, 11.877], [1.0, 3.084, 1.03], [1.539, 11.267, 5.556], [6.427, 13.309, 12.772], [8.545, 6.444, 2.462], [11.517, 7.306, 13.75], [9.812, 4.7, 5.227], [2.921, 3.176, 3.916], [1.655, 6.084, 7.014], [2.923, 10.951, 8.861], [1.812, 13.939, 13.927], [6.285, 4.457, 5.096], [3.571, 13.085, 8.094], [11.902, 1.962, 5.351], [11.969, 3.356, 0.304], [13.38, 5.177, 4.228], [7.964, 8.496, 10.312], [8.346, 1.603, 6.172], [6.717, 1.025, 9.716], [6.522, 3.481, 12.549], [11.354, 0.594, 8.662], [7.683, 4.252, 8.362], [10.884, 4.445, 10.873], [5.353, 5.108, 1.295], [0.321, 13.374, 3.077], [3.919, 6.978, 4.347], [13.031, 12.765, 13.987], [6.495, 11.501, 8.982], [8.344, 9.045, 13.929], [13.291, 3.746, 8.302], [8.435, 2.782, 2.322], [10.086, 1.209, 12.147], [12.932, 11.829, 8.214], [0.632, 0.184, 10.007], [5.3, 0.776, 4.826], [4.826, 10.02, 11.736], [4.604, 1.507, 0.649], [2.429, 7.945, 1.158], [7.821, 10.077, 2.94], [9.633, 12.081, 10.112], [1.905, 10.074, 3.56]]}}, "run_times": ["melt and quench on a learned NEP in LAMMPS, and an anneal on PET-MAD-S 1.6, 6 runs (100 atoms): 888 to 1,124 s each on 4 vCPUs (AMD EPYC).", "r²SCAN+rVV10 relaxation in VASP, 6 runs (100 atoms): 421 to 1,411 s each on 16 vCPUs (AMD EPYC, Intel Xeon).", "r²SCAN response to a field in VASP, 3 runs (100 atoms): 1,342 to 3,246 s each on 16 vCPUs (AMD EPYC).", "r²SCAN+rVV10 force constants in VASP, 3 runs (100 atoms): 529 to 800 s each on 16 vCPUs (AMD EPYC).", "r²SCAN+rVV10 elastic constants in VASP, 6 runs (100 atoms): 658 to 984 s each on 16 vCPUs (AMD EPYC, Intel Xeon).", "HSE06 levels in VASP, 4 runs (100 atoms): 150 to 220 s each on 16 vCPUs (AMD EPYC).", "r²SCAN optical spectrum in VASP, 4 runs (100 atoms): 362 to 926 s each on 16 vCPUs (AMD EPYC, Intel Xeon).", "r²SCAN response to a field in VASP, with no result: 5,145 s on 16 vCPUs (AMD EPYC)."]}